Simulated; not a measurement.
{"formula": "SrYbSi4N7", "space_group": "P6_3mc", "property": "effective masses", "method": {"name": "r²SCAN without spin–orbit coupling or phonons, as the bare bands' conductivity masses, averaged over each edge's carriers at 300 K", "program": "The DFT code and BoltzTraP2 26.3.1", "known_error": "We have no test on magnets or on bands as narrow as its electrons', whose masses depend strongly on the functional, and whose real carriers often hop as small polarons."}, "notes": ["A carrier's mass is the harmonic mean over directions.", "The distance to the next band is the least at one k-point, among the states within 0.1 eV of the edge.", "The masses are averaged over magnetic domains.", "A density-of-states mass is that of one band with both spins which would hold as many carriers.", "Spin–orbit coupling on its heavy atoms can change the masses markedly.", "The moments are held in their order, which a real crystal may have lost at 300 K. Another order, even of nearly the same energy, can halve or double a heavy mass.", "The remaining notes are on the crystal's structure and ground state.", "r²SCAN binds trivalent Yb too weakly, by about 0.6 eV for each Yb atom beyond its usual error, and divalent YbCl₂ by 0.4, in our tests against measurement. It also puts Yb's filled 4f levels too high, which narrows the gap of a compound of divalent Yb or closes it.", "Beside the open 4f shell of trivalent Ce, Eu or Yb, the gap in r²SCAN usually opens at the 4f levels, and was 4 to 8 times too narrow in our tests on five oxides.", "r²SCAN can choose the wrong magnetic order, or give one to a crystal that really has none."], "caution": "Some of these results are doubtful; see the notes after them.", "structure": {"cell": {"a": 5.981, "c": 9.756}, "sites": [["Sr", "2b", "1/3", "2/3", 0], ["Yb", "2b", "1/3", "2/3", 0.3707], ["Si", "2a", 0, 0, 0.4464], ["Si", "6c", 0.1737, 0.8263, 0.6804], ["N", "2a", 0, 0, 0.2556], ["N", "6c", 0.154, 0.846, 0.5065], ["N", "6c", 0.4893, 0.5107, 0.7337]], "relaxed_in": "r²SCAN", "starting_structure": "a calculated one from the Materials Project"}, "values": {"electron_mass_mₑ": 9.3, "electron_masses_by_direction_mₑ": {"in the ab plane": 7.0, "along c": 27}, "electron_density_of_states_mass_mₑ": 5.5, "effective_density_of_conduction_states_at_300_K_per_cm3": 3.3e+20, "conduction_bottom_at": "M", "distance_to_the_next_conduction_band_of_its_spin_eV": 0.0, "distance_to_the_conduction_bottom_of_the_other_spin_eV": 3.07, "hole_mass_mₑ": 2.0, "hole_masses_by_direction_mₑ": {"in the ab plane": 7.3, "along c": 0.84}, "hole_density_of_states_mass_mₑ": 4.1, "effective_density_of_valence_states_at_300_K_per_cm3": 2.1e+20, "valence_top_at": "M", "distance_to_the_next_valence_band_of_its_spin_eV": 0.18, "distance_to_the_valence_top_of_the_other_spin_eV": 0.03}, "ground_state": {"method": "r²SCAN", "program": "dft", "energy_above_hull_meV_per_atom": 0, "magnetic_order": "ferromagnetic", "kind_of_order_is_decided_in_this_method": false}, "notes_on_the_results": {"notes": ["The valence band comes within 0.02 eV of its top at M too.", "The gap of these bands, 0.47 eV, is well under HSE06's, 3.67, so their edges may be other states than the real ones, or have other shapes.", "The remaining notes are on the crystal's structure and ground state.", "The magnetic order is undecided, since the lowest states are too close to rank with confidence.", "The gap depends on the order: in r²SCAN and on the same k-points, another state, with opposed spins and no net moment, has a gap that is 0.11 eV wider."]}, "run_times": {"this_property": ["r²SCAN single point with band energies, 5 runs (26 atoms, 144 k-points, spin-polarised): from 1.7 min (bands at 40 k-points) to 3.2 min (bands at 320 k-points) on 16 vCPUs (AMD EPYC), summing to 14 min.", "BoltzTraP2, band interpolation and Boltzmann transport (26 atoms, 9 bands, 500 irreducible k-points): 8 s on 4 vCPUs (AMD EPYC).", "Together these used 3.6 vCPU-hours."]}}